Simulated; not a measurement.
{"formula": "Ta4Fe5Zn", "space_group": "P4/mmm", "property": "magnetocrystalline anisotropy and orbital moments", "method": {"name": "r²SCAN with spin–orbit coupling, in the projected form, by second variation, summed by tetrahedra", "program": "dft", "known_error": "On 20 ferromagnetic metals in our tests, given their measured structures and orders, it had the measured easy direction for 16 and the anisotropy constant within a factor of two for 10, but another order can reverse its sign. r²SCAN has no unique form for spins that can tilt. On 60 random magnets with small cells, in the DFT code but with smearing, older PAW data and coarser k-meshes, the spin–orbit part in its multicollinear form, which we trust less, differed from the projected form's by a median of 21%, and had the other sign for 6. In the projected form, second variation came within 10% of self-consistent runs for 56 of the 58 of those that had both."}, "notes": ["With so heavy an element, second variation can be a third off a self-consistent result.", "The anisotropy is for 0 K, and includes the dipolar energy. We haven't tested the orbital moments against measurements.", "The remaining notes are on the crystal's structure and ground state.", "r²SCAN puts the magnetic metals Cr, Fe and Co too low in energy beside many of their compounds, so one that has been made can seem unstable, most of all where that element is among its competing phases.", "r²SCAN can give a metal moments that are too large, or that the real one lacks, and can choose the wrong order."], "caution": "The crystal's structure or ground state is in some doubt; see the notes after the results.", "structure": {"cell": {"a": 3.065, "c": 14.824}, "sites": [["Ta", "2g", 0, 0, 0.1036], ["Ta", "2g", 0, 0, 0.3116], ["Fe", "1c", 0.5, 0.5, 0], ["Fe", "2h", 0.5, 0.5, 0.2066], ["Fe", "2h", 0.5, 0.5, 0.406], ["Zn", "1b", 0, 0, 0.5]], "relaxed_in": "r²SCAN", "starting_structure": "a guess, made by putting other elements into a known structure and scaling its cell"}, "values": {"anisotropy_constant_MJ_per_m3": -1.42, "anisotropy_energy_meV_per_magnetic_atom": -0.25, "easy_plane_at_right_angles_to": "c", "direction_is_clear_of_the_k_point_error": true, "orbital_moments_μB": {"spins along c": {"Ta1": -0.009, "Ta2": -0.019, "Fe1": 0.05, "Fe2": 0.043, "Fe3": 0.067}, "spins along a": {"Ta1": -0.003, "Ta2": -0.012, "Fe1": 0.047, "Fe2": 0.036, "Fe3": 0.033}}}, "ground_state": {"method": "r²SCAN", "program": "dft", "energy_above_hull_meV_per_atom": 86, "magnetic_order": "antiferromagnetic"}, "notes_on_the_results": {"notes": ["In the calculated order, spins are opposed in all of the Fe3–Fe3 pairs at 2.79 Å and in all of the Fe2–Fe3 pairs at 2.96 Å. An element's sites are numbered as they come in the structure. The real crystal's pattern can be another.", "Spin–orbit coupling is added to the collinear state by second variation. In r²SCAN the spin moments within atomic spheres are Ta1 ±0.32, Ta2 ±0.11, Fe1 ±1.65, Fe2 ±1.55, Fe3 ±1.80 μB. The magnetic atoms are taken to be those of Fe1, Fe2 and Fe3.", "The spins lie in the plane at right angles to c. Along c they cost 0.248 meV per magnetic atom more, so K = −1.42 MJ/m³, to within about 0.38 from the k-points and how they are summed.", "In meV per magnetic atom, the energy along a less that along c is made of −0.093 from spin–orbit coupling in second variation with smearing, −0.132 from removing the smearing and −0.023 from the dipolar fields between the atoms (without a sample's shape). Half the change in each element's spin–orbit energy is Ta +0.083, Fe +0.160, Zn −0.032. That splits what two elements cause together equally between them, and would add up to the first part if second order were exact. Here the shares add up to +0.211, which is far from it, so they are at best a rough guide to which element causes the anisotropy.", "Orbital moments are means over a site's atoms, projected on orthogonalised (Löwdin) atomic orbitals, in second variation, and positive where parallel to the atom's spin.", "The dipolar part is summed over the spin density of the run without spin–orbit coupling. It leaves out each atom's field on itself, taking an atom to be all the points that lie nearest to it. With touching spheres as the atoms, it would be −0.022 meV per magnetic atom, in place of −0.023.", "In its projected form, r²SCAN sees the spin density only along the direction that is being tested, so a tilt of the spins away from that direction has no exchange field.", "By the DFT code's own check, second variation's spin–orbit part may be off even in sign, through terms of higher order in the coupling or too coarse a k-mesh.", "The finest k-mesh has 4,374 points. The directions' energies are summed on it by tetrahedra, which have no smearing but converge more slowly with the k-mesh. The density, the spin and orbital moments and the elements' shares have a Gaussian smearing of 0.1 eV. The PAW data and the cutoff, of 561 eV, are the defaults of the DFT code.", "The remaining notes are on the crystal's structure and ground state.", "Against the structure on which the magnetic orders were first compared, the lowest one's relaxation strains the crystal by up to 1.1% and shifts atoms by up to 0.12 Å."]}, "run_times": {"this_property": ["r²SCAN single point (20 atoms, 162 k-points, spin-polarised): 49 s on 8 vCPUs (Intel Xeon).", "NumPy and SciPy, dipolar sum over the spin density: 8 s on 8 vCPUs (Intel Xeon).", "r²SCAN single point with force-theorem magnetic anisotropy, continued from the converged state, 3 runs (20 atoms, 162 k-points, spin-polarised): from 2.4 min to 24 min (4,374-point k-mesh for the non-self-consistent bands) on 8 vCPUs (Intel Xeon), summing to 36 min.", "Together these used 5.0 vCPU-hours."]}}